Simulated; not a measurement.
{"formula": "Sr2Rh3Sn4", "space_group": "Fmmm", "property": "optical response and colour of a metal", "method": {"name": "r²SCAN", "program": "dft", "known_error": "In our tests on 21 metals, its reflectance near 633 nm missed the measured one by 4 percentage points in the median, but by 19 to 28 in copper, TiN and AuAl₂, and in an earlier test by 38 in VN."}, "notes": ["The spectrum is that of independent particles, without local fields or spin–orbit coupling. The free electrons' damping isn't calculated, but taken as 0.1 eV. The transitions between bands are smeared by 0.1 eV, and their lifetimes, which would smooth peaks and dips, are left out.", "A reflectance is a flat surface's at normal incidence, and the colour is that of its mirror reflection in daylight. They and ε are means over polarisations. The film is free-standing and has that mean ε, and the sunlight is AM1.5G. The sphere is far smaller than the wavelength, and a value for a range is a mean over photon energy.", "The lowest plasmon is taken as the first energy at which ε₁ rises through zero with an ε₂ under 2, or under 5 if that zero is sharp. The strongest peak of energy loss can lie far higher. Over 8 eV ε₁ often grazes zero, so the plasmon can be many eV wide, and another zero could have counted. Its energy hasn't been tested against measurement."], "structure": {"cell": {"a": 5.947, "b": 10.375, "c": 13.569}, "sites": [["Sr", "8i", 0, 0, 0.3757], ["Rh", "4a", 0, 0, 0], ["Rh", "8e", 0.25, 0.25, 0], ["Sn", "16m", 0, 0.1708, 0.1497]], "relaxed_in": "r²SCAN", "starting_structure": "a calculated one from the Alexandria database"}, "values": {"unscreened_plasma_energy_of_free_electrons_eV": 3.54, "least_unscreened_plasma_energy_over_polarisations_eV": 2.88, "polarisation_of_plasmon_and_onset": "along c", "lowest_plasmon_eV": 12.39, "interband_onset_eV": null, "reflectance_percent": {"450 nm": 53, "550 nm": 55, "633 nm": 56, "650 nm": 55}, "permittivity_at_633_nm": {"ε1": -0.25, "ε2": 22}, "interband_ε2": {"0.5 eV": 53, "0.75 eV": 39, "1 eV": 31, "1.25 eV": 25, "1.5 eV": 20, "2 eV": 21, "3 eV": 10, "5 eV": 5.7}, "plasmonic_quality_−ε1/ε2_at_633_nm": 0.01, "colour_CIELAB": {"L*": 79, "a*": -1, "b*": 2, "C*": 2}, "sunlight_absorbed_by_an_opaque_piece_percent": 43, "daylight_through_a_10_nm_film_percent": 23, "width_of_hyperbolic_range_eV": 0.0, "absorption_of_a_small_sphere_in_water_um2_per_um3": {"400 to 700 nm": 18, "700 to 1350 nm": 5.7}, "mean_interband_ε2_from_800_to_2500_nm": 32}, "ground_state": {"method": "r²SCAN", "program": "dft", "energy_above_hull_meV_per_atom": 116, "magnetic_order": "none"}, "notes_on_the_results": {"notes": ["The free electrons' plasma energy is 3.54 eV (2.9 along a, 3.2 along b and 4.4 along c). The plasmon is given for light polarised along c, where the crystal conducts best. With the transitions between bands, the lowest plasmon lies at 12.39 eV, where that polarisation's ε₁ rises through zero and ε₂, with the free electrons' part, is 0.95.", "For light polarised along c, the ε₂ of the transitions between bands is already over 1 at 0.3 eV, the lowest energy that is looked at, so no onset is given. A clear window, in which it stays under 1 just above the plasmon, is looked for only where the plasmon lies under 5 eV.", "At 633 nm, by axis, ε is 5.2 + 22i along a, −4.2 + 22i along b and −1.8 + 21i along c. Depending on the polarisation, it reflects 52% along a, 59% along b and 56% along c, a contrast of 6 points by the unrounded values.", "The absorption of a small sphere of it in water has no strong, clear peak between 0.5 and 5 eV, but rises to 89 μm² per μm³ by 5 eV. The sphere's plasmon needs ε₁ near −3.5 and a small ε₂.", "From 0.54 eV to 2.14 eV, ε₁ is negative for one polarisation and positive for another, and that is the widest of several such stretches. But to count as hyperbolic it has to be larger in size than ε₂ in both, and no such range is 0.05 eV wide. Within that stretch it comes nearest at 1.52 eV, where ε is 6.3 + 16i along a, −0.50 + 22i along b and −8.7 + 22i along c."]}, "run_times": {"this_property": ["r²SCAN single point with independent-particle optics (9 atoms, 360 k-points, 149 bands, k·p interpolation between the k-points): 4.6 min on 4 vCPUs (Intel Xeon)."]}}